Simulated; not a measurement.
{"formula": "Tl2PbGeCl6", "space_group": "C2/m", "property": "effective masses", "method": {"name": "r²SCAN+rVV10 without spin–orbit coupling or phonons, as the bare bands' conductivity masses, averaged over each edge's carriers at 300 K", "program": "The DFT code and BoltzTraP2 26.3.1", "known_error": "Without spin–orbit coupling, masses in compounds of Tl, Pb, Bi, Po or At can be far off, and in our tests on two lead chalcogenides were about four times the measured ones or more."}, "notes": ["A carrier's mass is the harmonic mean over directions.", "The distance to the next band is the least at one k-point, among the states within 0.1 eV of the edge.", "Spin–orbit coupling on its heavy atoms can change the masses markedly.", "The remaining notes are on the crystal's structure and ground state.", "Without spin–orbit coupling, the gap in r²SCAN+rVV10 of a halide of Tl or Pb is typically about 10% too narrow.", "With spin–orbit coupling a gap in r²SCAN+rVV10 is usually too narrow, so it needn't be nearer the real one than the gap without."], "structure": {"cell": {"a": 12.688, "b": 7.413, "c": 7.671, "beta": 124.59}, "sites": [["Tl", "4i", 0.2421, 0, 0.7215], ["Pb", "2a", 0, 0, 0], ["Ge", "2d", 0, 0.5, 0.5], ["Cl", "4i", 0.264, 0, 0.1597], ["Cl", "8j", 0.0604, 0.2551, 0.322]], "relaxed_in": "r²SCAN+rVV10", "starting_structure": "a calculated one from the Alexandria database"}, "values": {"electron_mass_mₑ": 0.44, "electron_masses_by_direction_mₑ": {"at 2° from c": 0.3, "along b": 0.36, "at 2° from the normal to the bc plane": 1.4}, "electron_density_of_states_mass_mₑ": 0.53, "effective_density_of_conduction_states_at_300_K_per_cm3": 9.6e+18, "conduction_bottom_at": "Γ", "distance_to_the_next_conduction_band_eV": 0.04, "hole_mass_mₑ": 0.28, "hole_masses_by_direction_mₑ": {"at 4° from c": 0.24, "at 4° from the normal to the bc plane": 0.29, "along b": 0.34}, "hole_density_of_states_mass_mₑ": 0.27, "effective_density_of_valence_states_at_300_K_per_cm3": 3.6e+18, "valence_top_at": "Γ", "distance_to_the_next_valence_band_eV": 1.75}, "ground_state": {"method": "r²SCAN+rVV10", "program": "dft", "energy_above_hull_meV_per_atom": 65, "magnetic_order": "none"}, "run_times": {"this_property": ["r²SCAN+rVV10 single point with band energies, 6 runs (10 atoms, 3×3×3 k-mesh): from 10 s (bands at 57 k-points) to 18 s (bands at 286 k-points) on 16 vCPUs (Intel Xeon), summing to 81 s.", "BoltzTraP2, band interpolation and Boltzmann transport (10 atoms, 4 bands, 746 irreducible k-points): 30 s on 4 vCPUs (AMD EPYC).", "Together these used 24 vCPU-minutes."]}}